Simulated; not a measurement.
{"formula": "Co2Si(P2O7)2", "space_group": "C2/c", "property": "lattice thermal conductivity", "of": {"temperature_K": 600}, "method": {"name": "the phonons' Boltzmann equation with three-phonon, four-phonon and isotope scattering but none by spins, and wave-like tunnelling between branches, on forces from r²SCAN+U", "program": "The DFT code, phono3py 4.13 and FourPhonon 1.3, with our own scripts for the force constants", "known_error": "In our test of r²SCAN near 300 K on 7 crystals with such strongly damped phonons, it was typically a factor of 1.4 from the measured value, and mostly too low. None of those was a metal or a magnet, or held hydrogen."}, "notes": ["The conductivity is a mean over directions, for the perfect lattice as it is at 0 K, whether or not that survives to this temperature.", "The force constants were fitted to the forces in 70 randomly displaced supercells, with Born charges found by perturbation theory with PBEsol+U, on the crystal as relaxed in that, with a U of 3.32 eV on Co.", "The forces are those of the antiferromagnetic state that was calculated, at 0 K. Heat that the spins carry is left out, and so is their scattering of phonons. That scattering would lower the lattice's part, above all where the spins are disordered. In our test at 300 K, MnF₂, MnO and MnTe, and NiO and Fe₂O₃ with a U, came out at 0.7 to 1.4 times their measured conductivities, but Cr₂O₃ at 3.4 times.", "The strongest bonds set the cubic forces' share, which says little of a loosely held atom.", "The carriers' medians are weighted by the heat that each mode carries, and that of the free path needn't be the product of the other two. These medians follow whichever modes still carry the heat, so more scattering can raise them.", "Branches are counted from the lowest at each wavevector.", "The phonons' mesh has 126 wavevectors, and a listed mode's share of the heat is that of all its equivalent wavevectors together. The modes nearest Γ also stand for the longer waves that the mesh misses, so their shares, and those of the lowest frequencies, depend on the mesh. The four-phonon rates are sampled at random, so the lifetime and share of a mode that is scattered mostly that way can be far off.", "Tunnelling between branches is in the conductivity, and is left out of the shares of the heat and of the medians.", "An element's sites are numbered in the order in which the structure lists them.", "The heat capacity and the diffusivity too are the vibrations' alone.", "Wavevectors q are in the reciprocal axes of the conventional cell.", "The remaining notes are on the crystal's structure and ground state.", "In our tests on oxides, the gap in r²SCAN with a U missed measured ones by 0.5 eV on average, and was about as often too wide as too narrow.", "r²SCAN+U can choose the wrong magnetic order, or give one to a crystal that really has none."], "caution": "Some of these results are doubtful; see the notes after them.", "structure": {"cell": {"a": 16.95, "b": 4.956, "c": 12.269, "beta": 103.25}, "sites": [["Co", "8f", 0.2466, 0.1489, 0.1305], ["Si", "4e", 0, 0.8418, 0.25], ["P", "8f", 0.1249, 0.3658, 0.6339], ["P", "8f", 0.1359, 0.1682, 0.414], ["O", "8f", 0.0445, 0.3488, 0.6762], ["O", "8f", 0.0644, 0.0321, 0.33], ["O", "8f", 0.094, 0.2194, 0.516], ["O", "8f", 0.1426, 0.3449, 0.1179], ["O", "8f", 0.1538, 0.4311, 0.3663], ["O", "8f", 0.1924, 0.1962, 0.7039], ["O", "8f", 0.2048, 0.0269, 0.953]], "relaxed_in": "r²SCAN+U (U = 2.3 eV on Co)", "starting_structure": "a measured one from the Crystallography Open Database"}, "values": {"conductivity_W_per_m_K": 1.8, "conductivity_by_axis_W_per_m_K": null, "principal_conductivities_W_per_m_K": null, "isotopically_pure_conductivity_W_per_m_K": 1.8, "conductivity_in_100_nm_grains_W_per_m_K": 1.7, "frequency_below_which_heat_is_carried_in_100_nm_grains_cm-1": {"50%": 70, "90%": 539}, "percent_of_heat_by_the_lowest_three_branches_in_100_nm_grains": 54, "lattice_thermal_diffusivity_mm2_per_s": 0.62, "isochoric_heat_capacity_MJ_per_m3_K": 2.93, "heat_carriers": {"median_free_path_nm": 5.4, "median_speed_km_per_s": 2.8, "median_lifetime_ps": 2.1, "percent_of_heat_capacity_that_carries_half_the_heat": 0.64}, "frequency_below_which_heat_is_carried_cm-1": {"50%": 61, "90%": 515}, "percent_of_heat_by_frequency_cm-1": {"0 to 100": 66, "100 to 200": 13, "200 to 300": 6, "300 to 400": 2, "400 to 500": 2, "500 to 600": 3, "600 to 700": 2, "700 to 800": 1, "over 800": 4}, "percent_of_heat_by_branch": {"1": 22, "2": 23, "3": 14, "4": 4, "5": 2, "6": 1, "7 to 126": 33}, "modes_that_carry_the_most_heat": [{"branch": 3, "at": "q = (1/3, 0, 0)", "equivalent_wavevectors": 2, "frequency_cm-1": 42, "speed_km_per_s": 5.9, "lifetime_ps": 8.5, "percent_of_heat": 5.6}, {"branch": 1, "at": "q = (1/3, 1/7, 0)", "equivalent_wavevectors": 4, "frequency_cm-1": 41, "speed_km_per_s": 3.2, "lifetime_ps": 9.1, "percent_of_heat": 4.6}, {"branch": 3, "at": "q = (0, 1/7, 0)", "equivalent_wavevectors": 2, "frequency_cm-1": 55, "speed_km_per_s": 5.2, "lifetime_ps": 4.2, "percent_of_heat": 3.6}, {"branch": 1, "at": "q = (1/3, 0, 0)", "equivalent_wavevectors": 2, "frequency_cm-1": 26, "speed_km_per_s": 3.3, "lifetime_ps": 13, "percent_of_heat": 2.8}, {"branch": 2, "at": "q = (1/3, 0, 0)", "equivalent_wavevectors": 2, "frequency_cm-1": 28, "speed_km_per_s": 4.0, "lifetime_ps": 8.8, "percent_of_heat": 2.6}, {"branch": 2, "at": "q = (0, 1/7, 0)", "equivalent_wavevectors": 2, "frequency_cm-1": 39, "speed_km_per_s": 3.7, "lifetime_ps": 5.8, "percent_of_heat": 2.5}, {"branch": 2, "at": "q = (0, 0, 1/3)", "equivalent_wavevectors": 2, "frequency_cm-1": 39, "speed_km_per_s": 3.9, "lifetime_ps": 5.5, "percent_of_heat": 2.5}, {"branch": 1, "at": "q = (0, 0, 1/3)", "equivalent_wavevectors": 2, "frequency_cm-1": 31, "speed_km_per_s": 3.3, "lifetime_ps": 7.7, "percent_of_heat": 2.5}], "heat_capacity_weighted_anharmonic_linewidth_percent_of_frequency": 4.9, "cubic_forces_at_classical_thermal_displacements_percent_of_harmonic": 18, "four_phonon_percent_of_heat_carrying_phonons_scattering": 24, "tunnelling_percent_of_conductivity": 50}, "ground_state": {"method": "r²SCAN+U", "program": "dft", "energy_above_hull_meV_per_atom": 0, "magnetic_order": "antiferromagnetic"}, "notes_on_the_results": {"notes": ["Those differ slightly, which adds to the error of any difference between the runs, and can by itself fail a check.", "The direction of the lowest principal value lies 30° from the normal to b and c.", "The values by direction aren't settled, since the mesh of phonons is too coarse for them.", "The conductivity would be 19% higher without four-phonon scattering, and unchanged in the relaxation-time approximation.", "Our own correction for the longest sound waves, which phono3py's mesh samples poorly, gives 8% of the conductivity.", "The grains' walls are taken to scatter every phonon. The conductivity in grains includes 0.90 W/(m K) of tunnelling, which was calculated again with the walls' scattering added to the modes' widths.", "Tunnelling isn't calculated again for the mean values without four-phonon scattering and with one isotope of each element, but is held at 0.90 W/(m K).", "By the fitted force constants, the lowest optical mode at Γ is 55 cm⁻¹, with 60% of its kinetic energy on O (24% on O2 and 12% on O1), 22% on Co and 16% on P (12% on P1); and the lowest mode of the waves that double the cell, at the zone-boundary point q = (1, 0, 0), is 40 cm⁻¹, with 49% of its kinetic energy on O, 26% on P (13% on P1 and 12% on P2) and 25% on Co. A mode can be low because its atoms are heavy, so these shares needn't show which atom is held most loosely.", "At 600 K its phonons are strongly damped. Heat then also shifts their frequencies, which is left out, and can change the value by a third or more.", "A separate calculation of its harmonic spectrum, by frozen waves, found no imaginary mode at its own wavevectors."]}, "run_times": {"this_property": ["Drawing of randomly displaced supercells: 9 s on 4 vCPUs (AMD EPYC).", "r²SCAN+U single point, 73 runs (spin-polarised): from 29 s (126 atoms, 2 k-points) to 13 min (210 atoms, 3 k-points) on 16 vCPUs (AMD EPYC), summing to 2.9 h.", "r²SCAN+U single point, with its SCF unconverged (126 atoms, 4 k-points, spin-polarised): 15 min on 16 vCPUs (AMD EPYC).", "r²SCAN+U single point (126 atoms, 4 k-points, spin-polarised): 17 min on 32 vCPUs (AMD EPYC).", "PBEsol+U single point, 3 runs (42 atoms, spin-polarised): from 18 s (25 k-points) to 59 s (96 k-points) on 16 vCPUs (AMD EPYC), summing to 98 s.", "PBEsol+U search for the lowest filling of the orbitals (42 atoms, 9 k-points, spin-polarised, light settings): 2.1 min on 4 vCPUs (AMD EPYC).", "PBEsol+U relaxation (42 atoms, 25 k-points, spin-polarised, 8 steps): 39 s on 16 vCPUs (AMD EPYC).", "PBEsol+U single point with band energies, 2 runs (42 atoms, 96 k-points, spin-polarised): 92 s (bands at 91 k-points) and 1.8 min (bands at 107 k-points) on 16 vCPUs (AMD EPYC).", "PBEsol+U DFPT permittivity and Born charges with their ground state (42 atoms, 25 k-points, spin-polarised): 13 min on 16 vCPUs (AMD EPYC).", "phono3py and FourPhonon, phonon Boltzmann transport with three-phonon scattering and randomly sampled four-phonon processes, after a fit of force constants to given forces (42 atoms, 126 three-phonon q-points): 21 min on 16 vCPUs (AMD EPYC).", "Together these used 71 vCPU-hours."]}}